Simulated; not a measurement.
{"formula": "ZnBeTe2", "space_group": "P-4m2", "property": "relaxed structure and formation energy", "method": {"name": "r²SCAN+rVV10", "program": "our DFT code", "known_error": "On compounds with a large volume per atom in our tests, it missed measured formation enthalpies by 0.06 eV per atom and volumes by 1.7% on average. Its competing phases and elements may have used any of our builds. Put on one zero, their energies agreed within 0.13 meV per atom in nine of ten, but about one magnetic run in fifty ended in another state."}, "notes": ["A learned potential took the relaxation's first steps, and DFT finished it. No distortion of lower symmetry was looked for, except any that an order of spins or orbitals brings, so the crystal may be unstable against one.", "The values with spin–orbit coupling rest on a further run, with no atom moved. All the others leave it out. In our tests on six compounds, our DFT code and VASP differed by 0.01 eV per atom on average in the coupling's effect on the formation energy.", "The hull is built from a list of measured and predicted phases of these elements, in the same method. Most of those were relaxed by a learned potential and then loosely by DFT, which in a few left the potential's cell as it was.", "The formation energy is relative to hcp Zn, hcp Be and trigonal Te.", "Our list of phases has no other structure of this formula, so none was compared.", "The gap in r²SCAN+rVV10 is typically 20 to 30% too narrow, by our tests.", "With spin–orbit coupling a gap in r²SCAN+rVV10 is usually too narrow, so it needn't be nearer the real one than the gap without."], "values": {"formation_energy_eV_per_atom": -0.479, "energy_above_hull_meV_per_atom": 18, "cohesive_energy_eV_per_atom": 3.12, "band_gap_eV": 2.02, "gap_is_direct": false, "least_direct_gap_eV": 2.39, "density_g_per_cm3": 5.43, "volume_Å3_per_atom": 25.18, "magnetic_order": "none", "formation_energy_with_spin_orbit_eV_per_atom": -0.469, "band_gap_with_spin_orbit_eV": 1.74, "least_direct_gap_with_spin_orbit_eV": 2.11, "dimensions_of_bonding": 3, "is_polar": false, "nearest_neighbours_Å": {"Be–Te": 2.47, "Zn–Te": 2.61}, "neighbours": {"Zn": "4 Te at 2.61 Å [ZnTe₄ tetrahedron, angles 105 to 112°]", "Be": "4 Te at 2.47 Å [BeTe₄ tetrahedron]", "Te": "2 Be at 2.47 Å and 2 Zn at 2.61 Å"}, "lowest_mixture_of_other_formulas": [{"formula": "BeTe", "space_group": "F-43m", "share_of_atoms": 0.5, "formation_energy_eV_per_atom": -0.461, "structure_is_from": "the Materials Project"}, {"formula": "ZnTe", "space_group": "F-43m", "share_of_atoms": 0.5, "formation_energy_eV_per_atom": -0.534, "structure_is_from": "the Materials Project"}], "energy_above_that_mixture_meV_per_atom": 18}, "structure": {"cell": {"a": 4.132, "c": 5.899}, "sites": [["Zn", "1a", 0, 0, 0], ["Be", "1c", 0.5, 0.5, 0.5], ["Te", "2g", 0, 0.5, 0.2703]], "relaxed_in": "r²SCAN+rVV10", "before_relaxation": {"source": "a calculated one, made by putting other elements into a structure from the Materials Project or the Crystallography Open Database and relaxing it with the learned potential PET-OMat", "space_group": "P-4m2", "cell": {"a": 4.178, "c": 5.962}, "sites": [["Zn", "1a", 0, 0, 0], ["Be", "1c", 0.5, 0.5, 0.5], ["Te", "2g", 0, 0.5, 0.2727]]}}, "notes_on_the_results": {"notes": ["Through its 4 Te, Zn shares corners with 4 Zn (Zn–Te–Zn 105°) and 8 Be. Through its 4 Te, Be shares corners with 8 Zn and 4 Be (Be–Te–Be 113°).", "No moments survive from a start with parallel spins.", "The band gap is indirect, from Γ to M. The least direct gap lies at a point near k = (0, 0, 0.04). Here k is in the reciprocal axes of the conventional cell."]}, "run_times": {"relaxation_and_ground_state": ["Our DFT code, r²SCAN+rVV10 single point, 3 runs (4 atoms): from 5 s (96 k-points, spin-polarised) to 6 s (64 k-points) on 4 vCPUs, summing to 17 s.", "Our DFT code, r²SCAN+rVV10 relaxation (4 atoms, 96 k-points, 5 steps): 5 s on 4 vCPUs (Intel Xeon 6975P-C).", "Our DFT code, r²SCAN+rVV10 single point with band energies, 3 runs (4 atoms, 96 k-points): from 3 s (bands at 5 k-points) to 6 s (bands at 79 k-points) on 4 vCPUs, summing to 14 s.", "Our DFT code, r²SCAN+rVV10+SOC single point with band energies, 2 runs (4 atoms, 64 k-points): 6 s (bands at 12 k-points) and 13 s (with a search for the band edges over many further k-points) on 4 vCPUs (AMD EPYC 9R45).", "Together these used 3.7 vCPU-minutes."]}}